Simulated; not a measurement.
{"title": "The residual resistivity of Al3Sc (L12) with Ar on sites of Sc, 5.8 for each 100 of all its sites, which is 23% of its Sc sites", "composition, at.%": {"Sc": 19.2, "Al": 75.0, "Ar": 5.8}, "the perfect crystal": "Al3Sc (L12), Pm-3m (221)", "series": ["The residual resistivity of Al3Sc (L12) with Ar on sites of Sc", "The residual resistivity of Al3Sc (L12) with defects, about 6 for each 100 of all the crystal's sites", "The residual resistivity of aluminides with Ar on sites of the other element, about 6 for each 100 of all the crystal's sites"], "method": "The Kubo–Greenwood formula, summed by our own script on the levels and velocities of plane-wave PAW DFT in VASP 6.6.1, in r²SCAN, PBEsol and LDA, all on structures that PBEsol relaxed at 400 eV on 2×2×2 k-points. Each method has one self-consistent run on each cell, on 8 other inequivalent k-points, at 400 eV, with a Gaussian smearing of 0.1 eV and the PBE PAW datasets Al, Ar and Sc_sv. The runs have no spin, and no moments were tried. A periodic cell conducts perfectly by itself, so each one's conductivity, as a mean over directions, was summed with an added scattering rate η of 0.1 to 0.5 eV (a Lorentzian's half width), and fitted to 1/(ρ + aη) + cη. The result is the cells' mean ρ, and the extrapolation is our own. The atoms are at rest, so it leaves out phonons, as well as grain boundaries, surfaces, spin–orbit coupling and localisation beyond the cell.", "structures found by": "Three supercells of different shapes each had 52 Sc and 156 Al sites. In each, 12 random Sc atoms were replaced by Ar. Each cell was shaken and relaxed on the learned potential PET-MAD, and PBEsol then relaxed its atoms and its cell. The disorder is frozen in, and wasn't annealed. We didn't calculate whether the crystal would hold so much, or would hold it in this form, so a real film may instead have other defects, clusters or a second phase.", "our tests": "We compared about 680 of our results with about 3 defects for each 100 sites, in PBEsol, with the dilute limit by another method and program, which they needn't match exactly. In hosts with ample carriers, about 530 defects with no spin gave a median of 0.99 times that limit, with four fifths between 0.78 and 1.22 times, and all between 0.3 and 2.5. Another 70 weak scatterers, whose limit is under 5 µΩ·cm, gave 0.8 to 2.3 times, and 34 that were run with spin 0.2 to 1.9. In semimetals and other hosts with few carriers, 46 gave 0.1 to 3.3 times. That leaves out the cases that we call unresolved and ten whose guests lay in another place, and no larger amount was compared. The functionals share these errors, so their spread is no bound on them.", "lab check": "This method narrowly passed its lab check on crystals. r²SCAN (or PBEsol, for three with moments) was off by a factor of 1.32 on average, where our limit for passing is 1.35, against the measured residual resistivities of 21 crystals with 2 to 26% of vacancies or solutes. It gave 0.6 to 1.3 times the measured value, but 3.5 times for one nitride whose perfect crystal is unstable. It put in the right order all ten pairs that differ only in amount, and whose measured values differ by over 20%. None had interstitials or exchanged atoms, and none was of NiAl, TiN, Ru, Mo, Rh or Ir.", "doubts": ["Some of these results are doubtful; see the notes after them."], "results": {"r²SCAN": {"the residual resistivity, in µΩ·cm": 72.9, "the same from each cell alone, µΩ·cm": [55.2, 66.1, 97.6], "the same from η of 0.2 to 0.6 eV, µΩ·cm": 76.1, "the same for the perfect crystal, which should give zero, µΩ·cm": 0.2, "states at the Fermi level, per eV and atom": 0.31, "the perfect crystal's states there": 0.29}, "PBEsol": {"the residual resistivity, in µΩ·cm": 72.0, "the same from each cell alone, µΩ·cm": [55.2, 65.4, 95.6], "the same from η of 0.2 to 0.6 eV, µΩ·cm": 75.4, "the same for the perfect crystal, which should give zero, µΩ·cm": 0.3, "states at the Fermi level, per eV and atom": 0.34, "the perfect crystal's states there": 0.31}, "LDA": {"the residual resistivity, in µΩ·cm": 73.2, "the same from each cell alone, µΩ·cm": [56.5, 66.6, 96.6], "the same from η of 0.2 to 0.6 eV, µΩ·cm": 76.7, "the same for the perfect crystal, which should give zero, µΩ·cm": 0.3, "states at the Fermi level, per eV and atom": 0.35, "the perfect crystal's states there": 0.31}}, "the methods' range, as % of their mean": 2, "the resistivity over the number of defects for each 100 of all the sites, µΩ·cm": {"r²SCAN": 13, "PBEsol": 12, "LDA": 13}, "each element's rough share of the states at the Fermi level within the atoms' spheres, in r²SCAN, %": {"Sc": 61, "Al": 36, "Ar": 2}, "the relaxed cells, in PBEsol": {"density, g/cm³": 2.92, "the perfect crystal's density, g/cm³": 3.09, "swelling over the perfect crystal with as many sites, % by volume (unsure by 0.5 points or more)": 4.7, "the largest principal strain of any cell against the perfect crystal, at equal volumes, % (unsure by up to 2 points)": 0.8, "rms move of the atoms from their sites, Å": 0.23, "shortest and typical distance from an atom of the first element to the nearest of the second, Å": {"Ar–Ar": [2.73, 3.81], "Ar–Sc": [3.29, 4.09], "Ar–Al": [2.36, 2.85], "Sc–Sc": [3.72, 4.05], "Sc–Al": [2.75, 2.86], "Al–Al": [2.46, 2.84]}}, "the first cell": {"vectors, Å": [[-0.001, 8.249, -12.381], [0.004, 12.393, 8.267], [16.544, 0.002, 0.004]], "atoms, Å": [["Al", 16.54, 10.3, -10.31], ["Al", 2.04, 8.26, -10.31], ["Al", 2.02, 2.08, 0.03], ["Al", 16.52, 6.19, -2.05], ["Al", 2.02, 4.13, -2.0], ["Al", 2.03, 6.22, -4.14], ["Al", 16.51, 6.21, 2.08], ["Al", 2.06, 4.11, 2.09], ["Al", 2.03, 6.18, 0.05], ["Al", 16.51, 10.29, -6.17], ["Al", 2.05, 8.25, -6.21], ["Al", 2.08, 10.28, -8.27], ["Al", 16.49, 10.29, -2.09], ["Al", 1.99, 8.24, -2.11], ["Al", 1.99, 10.27, -4.13], ["Al", 16.53, 10.28, 2.1], ["Al", 1.97, 8.24, 2.1], ["Al", 2.05, 10.3, 0.07], ["Al", 16.53, 10.34, 6.21], ["Al", 2.0, 16.53, -6.11], ["Al", 2.04, 10.33, 4.11], ["Al", 16.5, 14.49, -6.12], ["Al", 2.05, 12.35, -6.15], ["Al", 2.06, 6.21, 4.11], ["Al", 16.5, 14.48, -2.06], ["Al", 2.05, 12.42, -2.09], ["Al", 1.99, 14.51, -4.1], ["Al", 0.04, 14.5, 2.09], ["Al", 2.08, 12.42, 2.08], ["Al", 2.09, 14.49, 0.03], ["Al", 16.54, 2.07, -2.06], ["Al", 2.02, 12.4, 6.17], ["Al", 2.03, 14.44, 4.13], ["Al", 16.54, 18.61, -2.05], ["Al", 2.06, 16.53, -2.06], ["Al", 2.03, 18.56, -4.1], ["Al", 16.54, 6.18, -6.2], ["Al", 2.04, 16.53, 2.05], ["Al", 2.06, 6.2, -8.27], ["Al", 4.12, 10.32, -10.3], ["Al", 6.24, 8.24, -10.3], ["Al", 6.23, 2.06, 0.02], ["Al", 4.09, 6.2, -2.03], ["Al", 6.18, 4.12, -2.03], ["Al", 6.11, 6.22, -4.18], ["Al", 4.12, 6.14, 2.1], ["Al", 6.17, 4.12, 2.11], ["Al", 6.18, 6.22, 0.09], ["Al", 4.13, 10.28, -6.22], ["Al", 6.17, 8.25, -6.23], ["Al", 6.22, 10.31, -8.26], ["Al", 4.12, 10.32, -2.06], ["Al", 6.19, 8.27, -2.02], ["Al", 6.21, 10.31, -4.15], ["Al", 4.15, 10.39, 2.11], ["Al", 6.27, 8.27, 2.1], ["Al", 6.23, 10.35, 0.04], ["Al", 4.14, 10.33, 6.21], ["Al", 6.27, 16.51, -6.12], ["Al", 6.24, 10.33, 4.12], ["Al", 4.17, 14.46, -6.15], ["Al", 6.26, 12.37, -6.23], ["Al", 6.23, 6.18, 4.12], ["Al", 4.15, 14.48, -2.04], ["Al", 6.25, 12.41, -2.03], ["Al", 6.25, 14.48, -4.1], ["Al", 4.15, 14.46, 2.07], ["Al", 6.2, 12.4, 2.08], ["Al", 6.22, 14.46, 0.0], ["Al", 4.11, 2.06, -2.06], ["Al", 6.28, 12.36, 6.16], ["Al", 6.28, 14.39, 4.14], ["Al", 4.14, 18.57, -2.07], ["Al", 6.21, 16.51, -2.07], ["Al", 6.25, 18.55, -4.1], ["Al", 4.1, 6.21, -6.22], ["Al", 6.25, 16.53, 2.0], ["Al", 6.22, 6.19, -8.29], ["Al", 8.3, 10.28, -10.29], ["Al", 10.35, 8.26, -10.32], ["Al", 10.35, 2.06, -0.01], ["Al", 8.34, 6.23, -1.97], ["Al", 10.44, 4.12, -2.06], ["Al", 10.43, 6.16, -4.14], ["Al", 8.29, 6.22, 2.09], ["Al", 10.37, 4.13, 2.08], ["Al", 10.36, 6.21, 0.04], ["Al", 8.29, 10.33, -6.22], ["Al", 10.35, 8.25, -6.2], ["Al", 10.35, 10.31, -8.25], ["Al", 8.3, 10.35, -2.03], ["Al", 10.37, 8.28, -2.04], ["Al", 10.35, 10.32, -4.12], ["Al", 8.29, 10.31, 2.07], ["Al", 10.36, 8.25, 2.08], ["Al", 10.37, 10.32, 0.01], ["Al", 8.3, 10.33, 6.21], ["Al", 10.36, 16.5, -6.17], ["Al", 10.37, 10.33, 4.14], ["Al", 8.29, 14.44, -6.18], ["Al", 10.34, 12.38, -6.18], ["Al", 10.35, 14.45, -8.24], ["Al", 8.29, 14.43, -2.06], ["Al", 10.34, 12.39, -2.07], ["Al", 10.35, 14.44, -4.13], ["Al", 8.27, 14.46, 2.05], ["Al", 10.32, 12.38, 2.04], ["Al", 10.36, 14.47, 0.01], ["Al", 8.31, 1.98, -2.08], ["Al", 10.35, 12.38, 6.23], ["Al", 10.38, 14.46, 4.12], ["Al", 8.29, 18.58, -2.05], ["Al", 10.37, 16.52, -2.05], ["Al", 10.37, 18.59, -4.12], ["Al", 8.29, 6.16, -6.28], ["Al", 10.37, 4.16, -6.22], ["Al", 10.34, 6.19, -8.28], ["Al", 12.4, 10.33, -10.31], ["Al", 14.48, 8.27, -10.32], ["Al", 14.47, 2.06, 0.01], ["Al", 12.43, 6.19, -2.07], ["Al", 14.47, 4.13, -2.05], ["Al", 14.47, 6.19, -4.13], ["Al", 12.41, 6.18, 2.1], ["Al", 14.46, 4.13, 2.09], ["Al", 14.48, 6.19, 0.01], ["Al", 12.4, 10.3, -6.19], ["Al", 14.46, 8.25, -6.21], ["Al", 14.45, 10.3, -8.25], ["Al", 12.41, 10.31, -2.07], ["Al", 14.45, 8.23, -2.05], ["Al", 14.45, 10.33, -4.14], ["Al", 12.41, 10.26, 2.05], ["Al", 14.48, 8.24, 2.1], ["Al", 14.46, 10.25, 0.0], ["Al", 12.41, 10.32, 6.22], ["Al", 14.45, 16.52, -6.17], ["Al", 14.48, 10.3, 4.16], ["Al", 12.4, 14.45, -6.17], ["Al", 14.46, 12.38, -6.16], ["Al", 14.46, 14.46, -8.22], ["Al", 12.42, 14.47, -2.06], ["Al", 14.47, 12.39, -2.12], ["Al", 14.46, 14.45, -4.12], ["Al", 12.43, 14.54, 2.01], ["Al", 14.53, 12.4, 2.11], ["Al", 14.46, 14.54, -0.01], ["Al", 12.44, 2.1, -2.04], ["Al", 14.48, 12.4, 6.21], ["Al", 14.51, 14.48, 4.16], ["Al", 12.41, 18.59, -2.07], ["Al", 14.46, 16.55, -2.05], ["Al", 14.45, 18.6, -4.12], ["Al", 12.43, 6.2, -6.2], ["Al", 14.5, 4.15, -6.21], ["Al", 14.47, 6.21, -8.26], ["Ar", 0.0, 12.39, -8.22], ["Ar", 0.03, 12.38, 0.01], ["Ar", 4.14, 0.01, -0.02], ["Ar", 4.09, 4.11, -4.13], ["Ar", 4.09, 8.27, 0.0], ["Ar", 4.13, 8.27, 4.2], ["Ar", 4.13, 12.38, -4.13], ["Ar", 8.33, 4.1, -4.13], ["Ar", 8.27, 4.11, 0.04], ["Ar", 8.26, 8.23, -4.12], ["Ar", 12.4, 12.39, -0.04], ["Ar", 12.43, 12.43, 4.16], ["Sc", 16.54, 12.38, 8.26], ["Sc", 0.0, 4.17, -4.1], ["Sc", 16.47, 4.13, 0.03], ["Sc", 16.52, 8.24, -8.23], ["Sc", 16.46, 8.21, -4.15], ["Sc", 16.51, 8.23, -0.03], ["Sc", 16.51, 8.25, 4.21], ["Sc", 16.53, 12.38, -4.13], ["Sc", 16.52, 12.38, 4.15], ["Sc", 16.46, 16.57, -4.08], ["Sc", 16.55, 16.57, -0.02], ["Sc", 4.11, 4.12, 0.02], ["Sc", 4.14, 8.22, -8.31], ["Sc", 4.08, 8.27, -4.14], ["Sc", 4.13, 12.36, -8.19], ["Sc", 4.15, 12.41, -0.02], ["Sc", 4.14, 12.4, 4.17], ["Sc", 4.13, 16.51, -4.09], ["Sc", 4.14, 16.55, 0.01], ["Sc", 8.29, 20.6, -4.08], ["Sc", 8.29, 8.25, -8.25], ["Sc", 8.3, 8.29, 0.02], ["Sc", 8.31, 8.27, 4.19], ["Sc", 8.32, 12.38, -8.28], ["Sc", 8.28, 12.39, -4.14], ["Sc", 8.28, 12.4, 0.02], ["Sc", 8.32, 12.34, 4.1], ["Sc", 8.36, 16.52, -4.09], ["Sc", 8.29, 16.51, -0.07], ["Sc", 12.43, 8.25, -12.36], ["Sc", 12.49, 4.14, -4.15], ["Sc", 12.43, 4.16, 0.03], ["Sc", 12.4, 8.24, -8.28], ["Sc", 12.44, 8.26, -4.14], ["Sc", 12.43, 8.2, 0.02], ["Sc", 12.4, 8.25, 4.15], ["Sc", 12.41, 12.38, -8.21], ["Sc", 12.38, 12.4, -4.14], ["Sc", 12.41, 16.51, -4.11], ["Sc", 12.41, 16.6, -0.03]]}, "notes_on_the_results": {"doubts": ["In r²SCAN, PBEsol and LDA the cells differ so much that the value is over 15% unsure.", "In the relaxation up to 13 of a cell's atoms on sites moved by over 0.6 Å, so many of its defects may have changed their form, and the name says only how they began."]}, "run_times": ["relaxations with the learned potential PET-MAD, and not DFT, 4 runs (208 atoms): 24 to 876 s each on 4 vCPUs (AMD EPYC, Intel Xeon).", "PBEsol relaxation, in VASP, 8 runs (208 atoms): 578 to 5,571 s each on 32 vCPUs (AMD EPYC, Intel Xeon).", "r²SCAN single point with optical matrix elements, in VASP, 6 runs (208 atoms): 1,644 to 4,075 s each on 32 vCPUs (AMD EPYC, Intel Xeon).", "PBEsol single point with optical matrix elements, in VASP, 6 runs (208 atoms): 1,026 to 2,248 s each on 32 vCPUs (AMD EPYC, Intel Xeon).", "LDA single point with optical matrix elements, in VASP, 6 runs (208 atoms): 1,323 to 3,769 s each on 32 vCPUs (AMD EPYC, Intel Xeon)."]}